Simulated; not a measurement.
{"formula": "Ba2Cu2TeSF2", "space_group": "P4mm", "property": "Seebeck coefficient against doping and temperature", "of": {"carriers": "electrons"}, "method": {"name": "Boltzmann equation at a constant relaxation time, on HSE06's bands with spin–orbit coupling, as our own script fitted them to its levels and r²SCAN's", "program": "The DFT code and BoltzTraP2 26.3.1", "known_error": "In our only tests with gaps over 1 eV in r²SCAN, on three oxides and TiCoSb, whose gaps reach 2.2 eV, it fell short of all 14 measured coefficients, typically by a third. Our checks add no k-points between the lines that a note describes, so a value can occasionally be off by several times what they show, above all where many bands cross near an edge, as in a supercell."}, "notes": ["Each mass is that of one parabolic band with as many electrons and the same conductivity or Seebeck coefficient.", "The values without an axis are for grains of all orientations side by side.", "While one sign of carrier conducts, the coefficient depends on how the relaxation time changes with energy, and not on its length. The second set of values has scattering in proportion to the density of states, which in doped crystals missed measurements by more, nearly always falling short, and sometimes had the wrong sign.", "Doping only moves the Fermi level in the static crystal's bands, which is crude at 10²¹ per cm³. Phonon drag and polarons are left out, and whether the crystal can be so doped or so heated isn't calculated.", "The remaining notes are on the crystal's structure and ground state.", "r²SCAN puts Cu's and Ag's filled d levels too high, so such a compound's gap is typically 0.6 to 1.1 eV too narrow, and can close."], "structure": {"cell": {"a": 4.242, "c": 9.36}, "sites": [["Ba", "1a", 0, 0, 0], ["Ba", "1b", 0.5, 0.5, 0.3331], ["Cu", "2c", 0.5, 0, 0.7016], ["Te", "1a", 0, 0, 0.5314], ["S", "1b", 0.5, 0.5, 0.8347], ["F", "2c", 0.5, 0, 0.1684]], "relaxed_in": "r²SCAN", "starting_structure": "a calculated one from the Open Quantum Materials Database"}, "values": {"net_doping_per_cm3": [1e+18, 1e+19, 1e+20, 1e+21], "seebeck_coefficient_microvolt_per_K": {"300 K": [-402, -212, -70, -38], "600 K": [-498, -303, -136, -73], "900 K": [-568, -372, -196, -103]}, "seebeck_coefficient_with_scattering_by_density_of_states_microvolt_per_K": {"300 K": [-353, -167, -33, 14], "600 K": [-438, -244, -73, 6], "900 K": [-490, -294, -112, -8]}, "seebeck_coefficient_by_axis_microvolt_per_K": {"a": {"300 K": [-401, -211, -70, -39], "600 K": [-498, -303, -136, -75], "900 K": [-569, -373, -197, -106]}, "c": {"300 K": [-406, -216, -70, -36], "600 K": [-500, -305, -133, -56], "900 K": [-564, -367, -187, -74]}}, "conductivity_over_relaxation_time_1e18_per_ohm_m_s": {"300 K": [0.067, 0.66, 5.9, 41], "600 K": [0.062, 0.61, 5.6, 41], "900 K": [0.056, 0.56, 5.2, 40]}, "conductivity_over_relaxation_time_by_axis_1e18_per_ohm_m_s": {"a": {"300 K": [0.091, 0.89, 8.0, 56], "600 K": [0.083, 0.82, 7.6, 55], "900 K": [0.076, 0.75, 7.1, 54]}, "c": {"300 K": [0.02, 0.2, 1.9, 13], "600 K": [0.019, 0.19, 1.8, 12], "900 K": [0.017, 0.17, 1.6, 11]}}, "fermi_level_above_the_conduction_band_bottom_eV": {"300 K": [-0.06, 0.01, 0.15, 0.47], "600 K": [-0.17, -0.04, 0.12, 0.45], "900 K": [-0.31, -0.13, 0.09, 0.42]}, "conductivity_mass_in_electron_masses": {"300 K": [0.42, 0.43, 0.47, 0.68], "600 K": [0.46, 0.46, 0.5, 0.69], "900 K": [0.5, 0.5, 0.54, 0.71]}, "seebeck_mass_in_electron_masses": {"300 K": [0.49, 0.49, 0.51, 1.3], "600 K": [0.52, 0.52, 0.57, 1.3], "900 K": [0.6, 0.6, 0.67, 1.2]}, "highest_power_factor_over_relaxation_time_1e10_W_per_m_K2_s": {"300 K": 6.1, "600 K": 22, "900 K": 42}, "doping_at_that_power_factor_per_cm3": {"300 K": 1e+21, "600 K": 1e+21, "900 K": 1e+21}, "seebeck_coefficient_at_that_power_factor_microvolt_per_K": {"300 K": -38, "600 K": -73, "900 K": -103}, "with_a_coefficient_of_at_least_100_microvolt_per_K": {"highest_power_factor_over_relaxation_time_1e10_W_per_m_K2_s": {"300 K": 3.4, "600 K": 11}, "doping_at_that_power_factor_per_cm3": {"300 K": 3e+19, "600 K": 2e+20}, "seebeck_coefficient_at_that_power_factor_microvolt_per_K": {"300 K": -139, "600 K": -101}}, "gap_of_these_bands_eV": 2.16}, "ground_state": {"method": "r²SCAN", "program": "dft", "energy_above_hull_meV_per_atom": 20, "magnetic_order": "none"}, "notes_on_the_results": {"notes": ["The bands are r²SCAN's, corrected by a fit to HSE06's own levels at 41 k-points. Near the edges the fit misses a point that is left out of it by about 4 meV, on average.", "The bands have a gap of 2.16 eV, against a gap of 1.45 eV in r²SCAN with spin–orbit coupling.", "Within 0.3 eV of their bottom, the conduction bands have minima at Γ (one valley) and at Γ (one valley, 0.22 eV higher).", "The sums count the calculated bands' states within 1.2 eV of the band edges, with BoltzTraP2's limit on the Fermi function's argument (fd._FD_XMAX) set to 60. For the second set, our script finds the mean squared velocity at each energy in bins of 0.005 meV, on up to eight randomly shifted k-meshes.", "BoltzTraP2 interpolated the bands from 485 k-points that symmetry leaves distinct, and misses further points near the edges by about 1 meV. The crystal's lattice planes lie up to 9.4 Å apart, so each k-point near a band edge was put on a line of 16 across the zone, at right angles to those planes. As a check, the sums were repeated with lines of half as many, and with a Fourier series that is smoother from one line to the next, each time with other random shifts. That changes the given tables of Seebeck coefficients and conductivities by 1% or less, with a coefficient's size taken as at least 86 μV/K and at most 500.", "The highest power factor is sought among the dopings of 10¹⁷ to 10²¹ per cm³ that give the coefficient the carriers' own sign, and leave the Fermi level within 0.5 eV of the gap. At 300, 600 and 900 K it is still rising at one of those limits. At 300 and 600 K its coefficient is under 100 μV/K in size, so the carriers' own conduction of heat would leave a poor thermoelectric."]}, "run_times": {"this_property": ["r²SCAN+SOC single point with band energies, 4 runs (8 atoms, 64 k-points): from 10 s (bands at 51 k-points) to 41 s (bands at 75 k-points) on 16 vCPUs, summing to 87 s.", "r²SCAN+SOC single point with band energies, 2 runs (8 atoms, 64 k-points): 18 s (bands at 5 k-points) and 36 s (bands at 10 k-points) on 4 vCPUs (Intel Xeon).", "Gaussian-process model of a hybrid's correction to the bands, 3 runs: 1 s each on 4 vCPUs (AMD EPYC), summing to 3 s.", "HSE06+SOC single point with band energies, 2 runs (8 atoms, 32 k-points, light settings): 55 s (bands at 13 k-points) and 2.3 min (bands at 18 k-points) on 16 vCPUs.", "r²SCAN+SOC single point with band energies, 3 runs (8 atoms, 64 k-points): from 48 s to 53 s (both of those: bands at 108 k-points) on 16 vCPUs (Intel Xeon), summing to 2.5 min.", "BoltzTraP2, band interpolation and Boltzmann transport, 3 runs (8 atoms, 14 bands): from 15 s (267 irreducible k-points) to 16 s (485 irreducible k-points) on 4 vCPUs (AMD EPYC), summing to 47 s.", "BoltzTraP2, band interpolation and search for valleys (8 atoms, 14 bands, 168 irreducible k-points): 3 s on 4 vCPUs (AMD EPYC).", "Together these used 2.0 vCPU-hours."]}}